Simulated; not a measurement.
{"formula": "Mg3Ni5O8", "space_group": "R-3m", "property": "Raman spectrum", "method": {"name": "harmonic modes at Γ, from force constants by displacements in r²SCAN+U, and Raman tensors by perturbation theory in PBEsol, with Placzek's formula for a powder's areas at 532 nm and 300 K, off resonance", "program": "The DFT code, with our own scripts for the modes, their symmetries and their areas", "known_error": "In our tests on 11 magnets with a gap, ten of them with a U, half of 62 measured Raman lines were met within 1.2%, and nine in ten within 3.8%."}, "notes": ["Strongest means of largest area. Widths aren't calculated, and a narrow line may stand taller.", "At third order the DFT code takes a magnet only in a GGA without a U, whose gap is usually far too narrow, and the response may then be several times too large. So the lines' areas, the permittivity and any longitudinal frequency are unsettled, and nothing that rests on them counts as a value.", "Only a few kinds of bond are examined in naming a mode's motion, so it may also stretch others.", "Scattering by magnons is left out.", "The remaining notes are on the crystal's structure and ground state.", "In our tests on oxides of divalent Mn or Ni, the gap in r²SCAN with a U was mostly too narrow, by up to 1.8 eV.", "r²SCAN+U can choose the wrong magnetic order, or give one to a crystal that really has none."], "caution": "Some of these results are doubtful; see the notes after them.", "values": {"lines_allowed_by_symmetry": 7, "strongest_line_cm-1": null, "strongest_line_percent_of_area": null, "strongest_line_efficiency_1e-9_per_cm_per_sr": null, "total_efficiency_1e-9_per_cm_per_sr": null, "lines": [{"frequency_cm-1": 351, "symmetry": "Eg", "area_percent_of_strongest": null, "kinetic_energy_and_motion": "O 100%; stretches Ni–O"}, {"frequency_cm-1": 351, "symmetry": "A1g", "area_percent_of_strongest": null, "kinetic_energy_and_motion": "O 100%"}, {"frequency_cm-1": 356, "symmetry": "Eg", "area_percent_of_strongest": null, "kinetic_energy_and_motion": "O 100%"}, {"frequency_cm-1": 361, "symmetry": "Eg", "area_percent_of_strongest": null, "kinetic_energy_and_motion": "O 100%; stretches Ni–O and Mg–O"}, {"frequency_cm-1": 561, "symmetry": "A1g", "area_percent_of_strongest": null, "kinetic_energy_and_motion": "O 100%; stretches Ni–O"}, {"frequency_cm-1": 562, "symmetry": "A1g", "area_percent_of_strongest": null, "kinetic_energy_and_motion": "O 100%"}, {"frequency_cm-1": 564, "symmetry": "Eg", "area_percent_of_strongest": null, "kinetic_energy_and_motion": "O 100%"}], "optical_modes_by_where_symmetry_allows_them": {"Raman": "3A1g + 4Eg", "infrared": "8A2u + 11Eu", "neither Raman nor infrared": "3A1u + A2g"}, "mean_electronic_permittivity_in_PBEsol": null}, "structure": {"cell": {"a": 5.945, "c": 14.472}, "sites": [["Mg", "9d", 0.5, 0, 0.5], ["Ni", "3a", 0, 0, 0], ["Ni", "3b", 0, 0, 0.5], ["Ni", "9e", 0.5, 0, 0], ["O", "6c", 0, 0, 0.2488], ["O", "18h", 0.1662, 0.8338, 0.0838]], "relaxed_in": "r²SCAN+U (U = 2.4 eV on Ni)", "starting_structure": "a calculated one from the Alexandria database"}, "ground_state": {"method": "r²SCAN+U", "program": "dft", "energy_above_hull_meV_per_atom": 9, "magnetic_order": "ferrimagnetic"}, "notes_on_the_results": {"notes": ["By the unsettled areas, the line of largest area, at 361 cm⁻¹ and of symmetry Eg, has an efficiency of 909 × 10⁻⁹ per cm and steradian, and 69% of the area of all the lines. Together, they have 1326 × 10⁻⁹ per cm and steradian.", "For the three strongest lines by the unsettled areas, the sites with at least 15% of the kinetic energy are: O2 (73%) and O1 (27%) in the Eg line at 361 cm⁻¹; O2 (99%) in the Eg line at 351 cm⁻¹; O1 (64%) and O2 (36%) in the A1g line at 351 cm⁻¹. An element's sites are numbered in the structure's order.", "With a least direct gap of only 0.87 eV in PBEsol, the Raman strengths are rough, and in our test a gap of 1.2 eV gave ZnO the wrong strongest line. They grow fast as a gap narrows, so any error in the gap shows in them, and a laser of 2.33 eV that is near the real gap, or above it, gives other strengths, by resonance.", "A separate calculation of its harmonic spectrum, by frozen waves, found no imaginary mode at its own wavevectors."]}, "run_times": {"this_property": ["r²SCAN+U finite-difference Γ-point phonons with their ground state (16 atoms, 4×4×4 k-mesh, spin-polarised): 3.7 min on 16 vCPUs (Intel Xeon).", "PBEsol single point, 2 runs (16 atoms, spin-polarised): 9 s (4×4×4 k-mesh) and 33 s (7×7×7 k-mesh) on 4 vCPUs (Intel Xeon).", "PBEsol DFPT Raman tensors and χ⁽²⁾ with their ground state (16 atoms, 4×4×4 k-mesh, 8×8×8 k-mesh for the field's response in a reduced basis, spin-polarised): 33 min on 16 vCPUs (Intel Xeon).", "PBEsol single point with band energies (16 atoms, 7×7×7 k-mesh, bands at 103 k-points, spin-polarised): 13 s on 16 vCPUs (Intel Xeon).", "PBEsol single point with band energies, 2 runs (16 atoms, 7×7×7 k-mesh, spin-polarised): 25 s (bands at 15 k-points) and 26 s (bands at 20 k-points) on 4 vCPUs (Intel Xeon).", "Together these used 9.9 vCPU-hours."]}}